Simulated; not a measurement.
{"formula": "Tl3MnHf2Se6", "space_group": "C2/m", "property": "plasma frequency and Fermi velocity", "method": {"name": "r²SCAN+rVV10", "program": "The DFT code and BoltzTraP2 26.3.1", "known_error": "In our tests on 28 metals, its plasma frequencies missed the measured ones by 13% in the median and were mostly too high, most of all in the magnets Fe and FeSn, at 1.7 and 2.6 times the measured."}, "notes": ["BoltzTraP2 interpolated the bands from 1482 irreducible k-points. The sums over the Fermi surface are at 300 K, without spin–orbit coupling. The plasma frequency is Drude's, unscreened. All electrons are taken to have one mean free path λ, which isn't calculated. Correlations that make electrons heavier are left out.", "These are the figures of the magnetic order that is given, and can change much with that order.", "The remaining notes are on the crystal's structure and ground state.", "Without a U, r²SCAN+rVV10 can turn an insulating sulfide or selenide with moments into a metal, as r²SCAN did GaV₄S₈ in our tests, though most such metals had no gap in HSE06 either.", "r²SCAN+rVV10 can give a metal moments that are too large, or that the real one lacks, and can choose the wrong order."], "caution": "The crystal's structure or ground state is in some doubt; see the notes after the results.", "structure": {"cell": {"a": 6.571, "b": 11.376, "c": 8.519, "beta": 104.71}, "sites": [["Tl", "2a", 0, 0, 0], ["Tl", "4g", 0, 0.3326, 0], ["Mn", "2d", 0, 0.5, 0.5], ["Hf", "4h", 0, 0.1666, 0.5], ["Se", "4i", 0.2252, 0, 0.6862], ["Se", "8j", 0.2297, 0.3318, 0.6867]], "relaxed_in": "r²SCAN+rVV10", "starting_structure": "a calculated one from the Alexandria database"}, "values": {"plasma_frequency_eV": 2.21, "rms_fermi_velocity_1e5_m_per_s": 4.13, "resistivity_times_mean_free_path_1e-16_ohm_m2": 43.6, "lowest_plasma_frequency_eV": 0.94, "highest_plasma_frequency_eV": 2.64, "resistivity_times_mean_free_path_along_best_axis_1e-16_ohm_m2": 30.7, "resistivity_times_mean_free_path_along_worst_axis_1e-16_ohm_m2": 228, "spin_polarisation_of_current_percent": -14}, "ground_state": {"method": "r²SCAN+rVV10", "program": "dft", "energy_above_hull_meV_per_atom": 28, "magnetic_order": "ferromagnetic", "kind_of_order_is_decided_in_this_method": false}, "notes_on_the_results": {"notes": ["The plasma frequency is 2.64 eV along a, 2.61 along b and 0.94 normal to the ab plane, with a root mean square of 2.21.", "The resistivity times λ is 30.7 × 10⁻¹⁶ Ω m² along a, 31.3 along b and 228 normal to the ab plane, with a harmonic mean of 43.6.", "The mean plasma frequency is 1.45 eV for the majority spin and 1.67 eV for the minority spin, which add in squares. In these sums the two spins have 0.13 and 0.15 states per eV and atom, with root-mean-square velocities of 3.96 and 4.27 × 10⁵ m/s. With one relaxation time, the current's spin polarisation is 14%, in favour of the minority spin.", "The remaining notes are on the crystal's structure and ground state.", "The magnetic order is undecided, since the lowest states are too close to rank with confidence.", "The ground state's Fermi level lies about 0.5 eV above a gap of about 0.6 eV, with 1 electron between them for every 12 atoms."]}, "run_times": {"this_property": ["r²SCAN+rVV10 single point with band energies, 9 runs (12 atoms, 320 k-points, spin-polarised): from 88 s (bands at 494 k-points) to 14 min (bands at 534 k-points) on 16 vCPUs, summing to 39 min.", "BoltzTraP2, band interpolation and Boltzmann transport, 4 runs (12 atoms, 8 bands): from 3 s (72 irreducible k-points) to 9 s (1,482 irreducible k-points) on 4 vCPUs, summing to 18 s.", "Together these used 10 vCPU-hours."]}}